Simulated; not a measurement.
{"reaction": "AlBr3 + H2O → AlBr2(OH) + HBr", "what": "Exchange of Br in aluminium tribromide with H2O, in the gas", "ligands": {"OH": "hydroxo"}, "about": "Each species is calculated as one uncharged molecule in vacuum, in its lowest form found, whatever its form in a real solid, liquid or vapour. Molecules are chosen to fill series, and some have never been made.", "series": ["Exchange of Br in MBr3 with H2O, in the gas", "Exchange of X in AlX3 with H2O, in the gas", "Exchange of Br in AlBr3 with a co-reactant, in the gas"], "method": {"program": "The DFT code, in Gaussian basis sets, with all electrons and scalar relativity (X2C).", "structures": "Shapes, conformers and spins were searched with the learned potential OrbMol-v2. The lowest few of each spin were then relaxed in PBE0-D3(BJ), which also gave the harmonic vibrations. That used x2c-TZVPPall on C and H, and the energies' basis on other atoms.", "energies": "Single points on those structures, each with a search for lower electronic states, in x2c-TZVPPall (quadruple zeta from K on) with added diffuse functions, and with no counterpoise correction. Open shells are unrestricted, and so is a singlet where that lowers it. Each species has the spin that is lowest in ωB97M-V, which is the main method. ωB97M(2) is a double hybrid.", "CCSD(T)": "On restricted Hartree–Fock orbitals, in x2c-TZVPPall, plus MP2's change on going to x2c-QZVPPall with added diffuse functions. Hf to Hg instead have cc-pwCVTZ-PP and cc-pwCVQZ-PP, with core potentials. The valence is correlated, with any shells just under it, and the rest is frozen. It isn't extrapolated to a complete basis.", "thermal_terms": "An ideal gas at 1 bar, of rigid rotors with PBE0-D3(BJ)'s unscaled harmonic vibrations. The entropy of modes under about 100 cm⁻¹ is damped by Grimme's formula. Only one conformer counts, so entropies and free energies of floppy molecules are rough. All the methods share these terms, and the spin–orbit shift.", "charges_and_bond_orders": "Intrinsic charges and spin populations come from the DFT code's own form of intrinsic atomic orbitals, and bond orders are Wiberg–Mayer indices in similar orbitals.", "spin_orbit_coupling": "Only degenerate radicals' first-order lowering is counted, from their PBE0 orbitals, or for a free atom from the DFT code's built-in PBE atom."}, "check_against_measurements": "This reaction counts as unchecked, as the check had too few cases like it. On 30 measured exchange enthalpies (nearly all the mean, per ligand, of replacing all of a centre's halides, methyls or hydrides with HF or water), ωB97M-V is off by a mean of 5 kJ/mol (11%), and passes the marks that were set beforehand.", "check_of_the_search": "Of 139 random reactions that were searched again, with 2.5 times the effort and other random starts, 0 of 263 species and 2 of 32 saddles came out over 4 kJ/mol lower. The largest fall in a barrier was 41 kJ/mol (13%). The reaction enthalpies moved by a mean of 0.1 kJ/mol (0.04%). That leaves out 1 whose repeat hadn't ended.", "products_less_reactants": {"enthalpy_at_298_K_kJ_per_mol": {"ωB97M-V": 14.7, "PBE0-D3(BJ)": 22.7, "r²SCAN-D4": 14.5, "ωB97M(2)": 17.1, "CCSD(T)": 14.7}, "agreement": "The 5 values agree on its sign. They span 8 kJ/mol, or 56% of ωB97M-V's.", "its_parts_kJ_per_mol": {"ωB97M-V electronic energy": 23.5, "spin–orbit shift": 0.0, "PBE0-D3(BJ) zero-point energy": -7.6, "heating to 298 K": -1.2}, "PBE0-D3(BJ)_entropy_at_298_K_J_per_mol_K": 11, "ωB97M-V_Gibbs_energy_at_1_bar_kJ_per_mol": {"298 K": 12, "500 K": 8, "700 K": 5}, "D3(BJ)_dispersion's_part_of_PBE0's_value_kJ_per_mol": 2.6}, "barrier": {"path": "One step, in the reactant's spin, in which one molecule of the co-reactant binds to the centre, and passes a hydrogen to the leaving ligand's donor atom. No other mechanism was searched, and one may be faster. Any complex of the two reactants isn't calculated here. Where a Lewis acid meets a base such as NH3 or H2O, the barrier from their complex can be higher by 100 kJ/mol or more.", "search": "It's the lowest found in 16 tries with the learned potential OrbMol-v2, refined in PBE0-D3(BJ). It was followed downhill to both sides in PBE0-D3(BJ) too.", "check_against_measurements": "This kind of step is unchecked, as the check had no such case. A check on 9 measured activation energies (of β-hydride elimination from alkyls of B, Al and Ga, and of the decay of SiH4, Si2H6 and GeH4) missed its marks, as only 5 gave a saddle in PBE0. With ωB97M-V added for such saddles, 9 of the same cases give one, and ωB97M-V is off by a mean of 10 kJ/mol (6.3%), and most on Si2H6, whose saddle lies under its products. Its changes between like molecules are 83% off, and too few are clear for a verdict.", "notes": ["The saddle lies below the separate reactants, which first bind to each other.", "In enthalpy the saddle lies below the separate products, so parting those takes more than this barrier."], "from_the_separate_reactants_to_the_saddle_without_tunnelling": {"enthalpy_at_298_K_kJ_per_mol": {"ωB97M-V": -13.5, "PBE0-D3(BJ)": -10.5, "r²SCAN-D4": -17.1, "ωB97M(2)": -8.7, "CCSD(T)": -11.5}, "agreement": "The 5 values agree on its sign. They span 8 kJ/mol, or 62% of ωB97M-V's.", "its_parts_kJ_per_mol": {"ωB97M-V electronic energy": -4.9, "spin–orbit shift": 0.0, "PBE0-D3(BJ) zero-point energy": -5.2, "heating to 298 K": -3.3}, "PBE0-D3(BJ)_entropy_at_298_K_J_per_mol_K": -126, "ωB97M-V_Gibbs_energy_at_1_bar_kJ_per_mol": {"298 K": 24, "500 K": 50, "700 K": 76}, "D3(BJ)_dispersion's_part_of_PBE0's_value_kJ_per_mol": -7.3}, "saddle_in_PBE0-D3(BJ)": {"imaginary_wavenumber_cm⁻¹": 109, "breaking": [{"bond": "O–H", "length_Å": 1.97, "order": 0.06}, {"bond": "Al–Br", "length_Å": 2.683, "order": 0.34}], "forming": [{"bond": "Br–H", "length_Å": 1.448, "order": 0.87}, {"bond": "Al–O", "length_Å": 1.718, "order": 0.68}], "moving_hydrogen's_intrinsic_charge_e": 0.23, "centre's_intrinsic_charge_e": 0.96, "atoms_Å": "Al 0.000 0.000 0.000; Br 1.514 -1.691 -1.431; Br 1.054 1.985 -0.093; Br -0.157 -1.040 1.981; O -1.178 -0.341 -1.204; H 0.203 -1.490 -2.012; H -1.648 0.356 -1.659"}}, "rates": {"method": "Transition-state theory for this one path, with no tunnelling or recrossing, for a free precursor molecule in 100 Pa of the co-reactant. It's capped where the step or its reverse would outrun the collisions of hard spheres 5 Å across. Where the two bind by over about 90 kJ/mol, most of the precursor can be held as their complex, and reacts more slowly than this. It's the forward rate alone, in the high-pressure limit, so a small molecule at a reactor's pressure can be far slower, and a surface far faster. The rates aren't checked against measurements, and an error of 10 kJ/mol changes one 8-fold at 300 °C. The methods share their entropies, whose error can be tenfold too, and isn't in the spread.", "200 °C": {"log10_of_the_rate_per_s": {"ωB97M-V": 4.8, "PBE0-D3(BJ)": 4.5, "r²SCAN-D4": 5.2, "ωB97M(2)": 4.3, "CCSD(T)": 4.6}, "spread_across_methods_in_powers_of_ten": 0.9, "in_ωB97M-V": {"set_by": "the saddle", "ΔH_kJ_per_mol": -12, "log10_of_the_prefactor_of_exp(−ΔH/RT)_per_s": 3.5}}, "300 °C": {"log10_of_the_rate_per_s": {"ωB97M-V": 4.6, "PBE0-D3(BJ)": 4.4, "r²SCAN-D4": 5.0, "ωB97M(2)": 4.2, "CCSD(T)": 4.5}, "spread_across_methods_in_powers_of_ten": 0.8, "in_ωB97M-V": {"set_by": "the saddle", "ΔH_kJ_per_mol": -11, "log10_of_the_prefactor_of_exp(−ΔH/RT)_per_s": 3.6}}, "400 °C": {"log10_of_the_rate_per_s": {"ωB97M-V": 4.5, "PBE0-D3(BJ)": 4.3, "r²SCAN-D4": 4.8, "ωB97M(2)": 4.2, "CCSD(T)": 4.4}, "spread_across_methods_in_powers_of_ten": 0.6, "in_ωB97M-V": {"set_by": "the saddle", "ΔH_kJ_per_mol": -10, "log10_of_the_prefactor_of_exp(−ΔH/RT)_per_s": 3.7}}}, "species": [{"species": "AlBr3", "name": "aluminium tribromide", "formula": "AlBr3", "spin": "singlet", "starts_relaxed": {"by the learned potential": 16, "by DFT, until clearly higher": 3}, "in_PBE0-D3(BJ)": {"bonds_to_the_centre": [{"ligand": "Br", "count": 3, "distances_Å": {"Al–Br": 2.225}, "bond_order": 1.03, "relaxed_force_constant_N_per_m": 229, "ligand's_intrinsic_charge_e": -0.27}], "angles_degrees": {"Br–Al–Br": [120]}, "centre's_charge_e": {"intrinsic": 0.82, "Bader": 2.31}, "dipole_moment_D": 0.0, "highest_filled_level_eV": -8.61, "orbital_gap_eV": 6.89, "zero_point_energy_kJ_per_mol": 9.5, "entropy_at_298_K_J_per_mol_K": 345, "strongest_harmonic_infrared_bands_[cm⁻¹,km/mol]": [[170, 15], [507, 283]], "atoms_Å": "Al 0.000 0.000 0.000; Br 0.593 -1.362 -1.656; Br -0.031 2.201 -0.326; Br -0.561 -0.838 1.983"}}, {"species": "H2O", "name": "water", "formula": "H2O", "smiles": "O", "spin": "singlet"}, {"species": "AlBr2(OH)", "name": "dibromo(hydroxo)aluminium", "formula": "HAlBr2O", "spin": "singlet", "starts_relaxed": {"by the learned potential": 24, "by DFT, until clearly higher": 3}, "in_PBE0-D3(BJ)": {"bonds_to_the_centre": [{"ligand": "Br", "count": 2, "distances_Å": {"Al–Br": 2.224}, "bond_order": 1.03, "relaxed_force_constant_N_per_m": 231, "ligand's_intrinsic_charge_e": -0.29}, {"ligand": "OH", "count": 1, "distances_Å": {"Al–O": 1.679}, "bond_order": 0.81, "relaxed_force_constant_N_per_m": 425, "ligand's_intrinsic_charge_e": -0.49}], "angles_degrees": {"Br–Al–Br": [120], "Br–Al–O": [118, 121]}, "centre's_charge_e": {"intrinsic": 1.07, "Bader": 2.4}, "dipole_moment_D": 1.42, "highest_filled_level_eV": -8.62, "orbital_gap_eV": 7.2, "zero_point_energy_kJ_per_mol": 42.7, "entropy_at_298_K_J_per_mol_K": 346, "strongest_harmonic_infrared_bands_[cm⁻¹,km/mol]": [[351, 105], [495, 132], [648, 258], [894, 98], [3967, 108]], "atoms_Å": "Al 0.000 0.000 0.000; Br 0.262 -2.207 -0.061; Br -0.345 1.152 -1.883; O 0.068 0.766 1.492; H -0.035 1.709 1.601"}}, {"species": "HBr", "name": "hydrogen bromide", "formula": "HBr", "smiles": "Br", "spin": "singlet"}], "run_times": ["search over shapes, conformers and spins, with the learned potential OrbMol-v2, 4 runs (2 to 5 atoms): 10 to 26 s each on 4 vCPUs (AMD EPYC).", "PBE0-D3(BJ) relaxations and vibrations, in the DFT code, 4 runs (2 to 5 atoms): 6 to 195 s each on 4 vCPUs (AMD EPYC).", "single points in four functionals, with PBE0's charges and bond orders, in the DFT code, 5 runs (2 to 7 atoms): 10 to 123 s each on 4 vCPUs (AMD EPYC).", "CCSD(T) in a triple-zeta basis, and MP2 in a quadruple-zeta one, in the DFT code, 2 runs (4 to 5 atoms): 18 to 26 s each on 8 vCPUs (AMD EPYC).", "CCSD(T) in a triple-zeta basis, and MP2 in a quadruple-zeta one, in the DFT code, 2 runs (2 to 3 atoms): 3 s each on 4 vCPUs (AMD EPYC).", "search for the saddle point, with the learned potential OrbMol-v2 (7 atoms): 58 s on 4 vCPUs (Intel Xeon).", "PBE0-D3(BJ) saddle search and vibrations, in the DFT code (7 atoms): 648 s on 4 vCPUs (AMD EPYC).", "CCSD(T) in a triple-zeta basis, and MP2 in a quadruple-zeta one, in the DFT code (7 atoms): 55 s on 16 vCPUs (AMD EPYC)."]}